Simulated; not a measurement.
{"formula": "NdGaO3", "space_group": "Pnma", "property": "the optical frequencies, with the atoms that move in each", "method": {"name": "lattice dynamics at Γ, starting from the crystal as relaxed in MS2", "program": "VASP 6.6.1", "run_in": "MS2", "as_run": ["VASP calculated the vibrations at Γ from displacements in MS2, for the relaxed crystal."], "in_general": "The harmonic frequencies at the zone centre of the primitive cell are calculated in the ground state's own method and magnetic order, for a metal or an insulator. They leave out the longitudinal shift, anharmonicity and the rest of the zone, so they can't show that a crystal is stable. Against 15 or more crystals' measurements, r²SCAN's and HSE06's highest frequency was typically 2 or 3% off, more if soft. Our DFT code gives the force constants, or VASP the forces on displaced atoms, from which our own scripts take them. The scripts impose the crystal's symmetry and the acoustic sum rule, and find the modes.", "caveats": ["Our PAW files hold the 4f electrons of Nd in the core, as those of a trivalent ion, so its 4f moments and levels are left out unless a method treats that shell by name."]}, "notes": ["VASP calculated the vibrations at Γ from displacements in MS2, for the relaxed crystal."], "structure": {"cell": {"a": 5.516, "b": 7.723, "c": 5.413}, "sites": [["Nd", "4c", 0.0473, 0.25, 0.4878], ["Ga", "4a", 0, 0, 0], ["O", "4c", 0.4801, 0.25, 0.5851], ["O", "8d", 0.2092, 0.5458, 0.7105]], "relaxed_in": "MS2", "starting_structure": "a measured one from the Crystallography Open Database"}, "values": {"lowest_optical_vibration_at_Γ_in_cm⁻¹": 95, "highest_vibration_at_Γ_without_the_longitudinal_shift_in_cm⁻¹": 675}, "notes_on_the_results": {"notes": ["Optical vibrations at Γ in cm⁻¹, each with the element that has the largest share of its kinetic energy: 95 (87% Nd), 97 (92% Nd), 110 (98% Nd), 118 (76% Nd), 118 (77% Nd), 145 (98% Nd), 147 (90% Nd), 155 (100% Nd), 160 (82% Ga), 164 (75% Ga), 167 (91% Nd), 172 (42% Nd), 176 (47% Ga), 178 (41% Ga), 187 (95% Ga), 203 (99% O), 232 (85% O), 235 (69% Ga), 244 (100% O), 247 (70% Ga), 256 (62% O), 262 (53% Ga), 274 (61% O), 279 (75% O), 287 (57% Ga), 288 (78% Ga), 291 (71% Ga), 293 (99% O), 301 (73% Ga), 313 (56% O), 325 (98% O), 342 (85% O), 345 (78% O), 347 (98% O), 349 (95% O), 359 (98% O), 360 (90% O), 380 (86% O), 388 (99% O), 392 (100% O), 393 (100% O), 425 (89% O), 445 (99% O), 454 (100% O), 460 (97% O), 464 (100% O), 515 (100% O), 524 (89% O), 534 (96% O), 537 (96% O), 551 (96% O), 560 (97% O), 565 (97% O), 584 (98% O), 610 (97% O), 651 (100% O), 675 (100% O). In a polar crystal these are the transverse frequencies.", "Each element's frequency in cm⁻¹, if one of its atoms moved in every primitive cell, all in step, with the other atoms held, as a root mean square over sites and directions: Nd 151, Ga 250 and O 425. The root mean square of all the frequencies at Γ, with the three acoustic ones as zero, is 354 cm⁻¹."]}, "run_times": {"this_calculation": ["VASP, MS2 forces in one displaced cell for Γ phonons, 20 runs (20 atoms, 36 k-points): 2.4 to 6.6 min each on 16 vCPUs, summing to 77 min."]}}